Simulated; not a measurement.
{"formula": "Sr3Ga2P4", "space_group": "C2/c", "property": "band gap under pressure", "method": {"name": "r²SCAN, from cells of slightly less and more volume with the shape and atoms relaxed, at 0 K", "program": "dft", "known_error": "In our tests of r²SCAN on nine mostly stiff crystals without moments, the gap's dE/d ln V was on average 1.0 eV from the measured one and its dE/dP 7 meV per GPa, though a soft crystal's error per GPa can be many times that."}, "notes": ["The remaining notes are on the crystal's structure and ground state.", "The gap in r²SCAN is typically 20 to 30% too narrow, by our tests."], "caution": "Some of these results are doubtful; see the notes after them.", "values": {"gap_slope_with_pressure_meV_per_GPa": -13.0, "gap_slope_with_log_volume_eV": 0.69, "least_direct_gap_slope_with_log_volume_eV": 0.84, "hydrostatic_bulk_modulus_GPa": 53.4}, "structure": {"cell": {"a": 13.201, "b": 10.219, "c": 6.661, "beta": 90.41}, "sites": [["Sr", "4e", 0, 0.1003, 0.25], ["Sr", "8f", 0.1235, 0.3712, 0.5393], ["Ga", "8f", 0.2037, 0.1205, 0.9174], ["P", "8f", 0.1194, 0.3231, 0.0224], ["P", "8f", 0.1581, 0.0817, 0.5757]], "relaxed_in": "r²SCAN", "starting_structure": "a calculated one from the Materials Project"}, "ground_state": {"method": "r²SCAN", "program": "dft", "energy_above_hull_meV_per_atom": 0, "band_gap_eV": 1.43, "magnetic_order": "none"}, "notes_on_the_results": {"notes": ["With 2% less and more volume (steps of 0.02 in ln V), and the shape and atoms relaxed, the pressure changes by +1.11 and −1.02 GPa, which is a bulk modulus of 53.4 GPa. Each 1% of volume changes a by 0.31%, b by 0.26% and c by 0.42%, and the angles too.", "The r²SCAN gap changes by −15 meV when squeezed and by +13 meV when stretched, so dE/d ln V is 0.69 eV and dE/dP is −13.0 meV per GPa.", "The least direct gap changes by −18 meV when squeezed and by +15 meV when stretched, so its dE/d ln V is 0.84 eV and its dE/dP is −15.7 meV per GPa.", "A slope of under 1 eV in the volume is within the method's error, so even its sign is unsure.", "The remaining notes are on the crystal's structure and ground state.", "Learned potentials relaxed some other structures of this formula and put them higher, and DFT didn't calculate them, so one may still be lower."]}, "run_times": {"this_property": ["r²SCAN relaxation in a fixed cell, 9 runs (18 atoms, 90 k-points): from 14 s (2 steps) to 26 s (4 steps) on 16 vCPUs (AMD EPYC), summing to 3.1 min.", "r²SCAN single point with band energies, 3 runs (18 atoms, 24 k-points, bands at 32 k-points): 8 to 9 s each on 16 vCPUs (AMD EPYC), summing to 26 s.", "Together these used 56 vCPU-minutes."]}}